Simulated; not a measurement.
{"formula": "Ba4Ag3Au", "space_group": "Pmm2", "property": "optical response and colour of a metal", "method": {"name": "r²SCAN", "program": "dft", "known_error": "In our tests on 21 metals, its reflectance near 633 nm missed the measured one by 4 percentage points in the median, but by 19 to 28 in copper, TiN and AuAl₂, and in an earlier test by 38 in VN."}, "notes": ["The spectrum is that of independent particles, without local fields or spin–orbit coupling. The free electrons' damping isn't calculated, but taken as 0.1 eV. The transitions between bands are smeared by 0.1 eV, and their lifetimes, which would smooth peaks and dips, are left out.", "A reflectance is a flat surface's at normal incidence, and the colour is that of its mirror reflection in daylight. They and ε are means over polarisations. The film is free-standing and has that mean ε, and the sunlight is AM1.5G. The sphere is far smaller than the wavelength, and a value for a range is a mean over photon energy.", "r²SCAN puts the filled d bands of Ag too high, so any transitions from them begin too low, in a true metal by some tenths of an eV.", "The lowest plasmon is taken as the first energy at which ε₁ rises through zero with an ε₂ under 2, or under 5 if that zero is sharp. The strongest peak of energy loss can lie far higher."], "caution": "The crystal's structure or ground state is in some doubt; see the notes after the results.", "structure": {"cell": {"a": 4.628, "b": 4.952, "c": 12.44}, "sites": [["Ba", "1a", 0, 0, 0], ["Ba", "1b", 0, 0.5, 0.2672], ["Ba", "1c", 0.5, 0, 0.4978], ["Ba", "1d", 0.5, 0.5, 0.7789], ["Ag", "1a", 0, 0, 0.7035], ["Ag", "1b", 0, 0.5, 0.571], ["Ag", "1c", 0.5, 0, 0.2041], ["Au", "1d", 0.5, 0.5, 0.0622]], "relaxed_in": "r²SCAN", "starting_structure": "a calculated one from the Alexandria database"}, "values": {"unscreened_plasma_energy_of_free_electrons_eV": 3.58, "least_unscreened_plasma_energy_over_polarisations_eV": 2.71, "polarisation_of_plasmon_and_onset": "along b", "lowest_plasmon_eV": 7.41, "interband_onset_eV": null, "reflectance_percent": {"450 nm": 45, "550 nm": 46, "633 nm": 52, "650 nm": 54}, "permittivity_at_633_nm": {"ε1": -4.1, "ε2": 8.0}, "interband_ε2": {"0.5 eV": 27, "0.75 eV": 25, "1 eV": 23, "1.25 eV": 21, "1.5 eV": 13, "2 eV": 7.7, "3 eV": 4.5, "5 eV": 3.5}, "plasmonic_quality_−ε1/ε2_at_633_nm": 0.51, "colour_CIELAB": {"L*": 74, "a*": 3, "b*": 2, "C*": 4}, "sunlight_absorbed_by_an_opaque_piece_percent": 44, "daylight_through_a_10_nm_film_percent": 48, "width_of_hyperbolic_range_eV": 0.0, "absorption_of_a_small_sphere_in_water_um2_per_um3": {"400 to 700 nm": 39, "700 to 1350 nm": 8.6}, "mean_interband_ε2_from_800_to_2500_nm": 22}, "ground_state": {"method": "r²SCAN", "program": "dft", "energy_above_hull_meV_per_atom": 5, "magnetic_order": "none"}, "notes_on_the_results": {"notes": ["The free electrons' plasma energy is 3.58 eV (3.5 along a, 4.3 along b and 2.7 along c). The plasmon is given for light polarised along b, where the crystal conducts best. That polarisation's ε₁ first rises through zero at 4.09 eV, but with an ε₂ of 2.9 that is too damped to count as a plasmon. With such a loss a zero counts only if its width is under a fifth of its energy, and this one's width is 1.21 eV. The lowest zero that is sharp, or has little loss, is the plasmon at 7.41 eV. By axis, the lowest plasmons are: 7.47 eV (a zero at 3.13 eV is too damped) along a, 7.41 eV (a zero at 4.09 eV is too damped) along b and 7.35 eV (a zero at 0.65 eV is too damped) along c.", "Up to 8 eV, the mean ε₂ of the transitions between bands has a local peak of 4.0 at 5.4 eV. For light polarised along b, the ε₂ of the transitions between bands is already over 1 at 0.3 eV, the lowest energy that is looked at, so no onset is given. A clear window, in which it stays under 1 just above the plasmon, is looked for only where the plasmon lies under 5 eV.", "At 633 nm, depending on the polarisation, it reflects 54% along a, 54% along b and 48% along c, a contrast of 6 points.", "Between 0.5 and 5 eV, a small sphere of it in water absorbs with its most prominent peak at 3.88 eV, where its cross-section for each volume is 77 μm² per μm³ and ε is −1.8 + 3.0i for the polarisation that absorbs most. The sphere's plasmon needs ε₁ near −3.5 and a small ε₂.", "From 3.13 eV to 3.55 eV, ε₁ is negative for one polarisation and positive for another, and that is the widest of several such stretches. But to count as hyperbolic it has to be larger in size than ε₂ in both, and no such range is 0.05 eV wide. Within that stretch it comes nearest at 3.36 eV, where ε is 1.0 + 4.2i along a, −0.84 + 3.4i along b and −1.4 + 5.5i along c.", "The remaining notes are on the crystal's structure and ground state.", "Another structure of this formula, one from OQMD in space group Pm, lies 5 meV per atom below the crystal."]}, "run_times": {"this_property": ["r²SCAN single point with independent-particle optics (8 atoms, 200 k-points, 156 bands, k·p interpolation between the k-points): 1.9 min on 4 vCPUs (AMD EPYC)."]}}